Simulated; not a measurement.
{"formula": "Ba2VO4", "space_group": "Pnma", "property": "electronic permittivity and Born charges", "method": {"name": "HSE06 perturbation theory, with the ions held, on the structure from r²SCAN+U (U = 1 eV on V), in its magnetic order", "program": "dft", "known_error": "In our tests of HSE06 on 15 magnetic insulators, beside four in which it gave no value or didn't finish, the electronic permittivity was typically 6% from the measured one, and no crystal's mean error was much over 10%, except in two compounds of Eu, whose values were 20 and 51% too high."}, "notes": ["The indices and the reflectance, at normal incidence, hold well below the gap and above the vibrations, and the polarisability is by Clausius and Mossotti's relation. A single permittivity is a mean over directions, and the single index and the reflectance follow from the mean electronic permittivity. The principal indices are listed lowest first, and the birefringence is their spread.", "Tensors have x along a and y in the plane of a and b, and a Born tensor is that of the atom at its site's listed position, with a row for each direction of the field. An element's sites are numbered in the structure's order.", "The remaining notes are on the crystal's structure and ground state.", "r²SCAN+U can choose the wrong magnetic order, or give one to a crystal that really has none.", "A U can give moments to a compound with one d electron that really has none, as it does the metal SrVO₃, and VO₂, whose ions really pair."], "caution": "Some of these results are doubtful; see the notes after them.", "structure": {"cell": {"a": 7.691, "b": 5.982, "c": 10.444}, "sites": [["Ba", "4c", 0.0007, 0.25, 0.1958], ["Ba", "4c", 0.152, 0.25, 0.5735], ["V", "4c", 0.2175, 0.25, 0.9209], ["O", "4c", 0.3225, 0.25, 0.0767], ["O", "4c", 0.4867, 0.25, 0.589], ["O", "8d", 0.2033, 0.0031, 0.3539]], "relaxed_in": "r²SCAN+U (U = 1 eV on V)", "starting_structure": "a guess, made by putting other elements into another crystal's structure, and relaxing or resizing it with learned potentials"}, "values": {"electronic_permittivity": 3.75, "refractive_index": 1.94, "principal_refractive_indices": [1.896, 1.942, 1.967], "birefringence": 0.071, "reflectance_below_the_gap": 0.102, "electronic_polarisability_Å3_per_formula_unit": 13.7, "electronic_permittivity_tensor": [[3.87, 0, 0], [0, 3.77, 0], [0, 0, 3.59]], "born_charges_e": [{"site": "Ba1", "mean": 2.9, "tensor": [[2.83, 0, 0.03], [0, 2.73, 0], [0.17, 0, 3.14]]}, {"site": "Ba2", "mean": 2.75, "tensor": [[3.22, 0, -0.05], [0, 2.68, 0], [0.04, 0, 2.34]]}, {"site": "V", "mean": 3.67, "tensor": [[3.9, 0, -0.05], [0, 4.13, 0], [-0.09, 0, 2.98]]}, {"site": "O1", "mean": -2.28, "tensor": [[-2.14, 0, -0.53], [0, -1.7, 0], [-0.55, 0, -3.01]]}, {"site": "O2", "mean": -2.31, "tensor": [[-3.94, 0, -0.07], [0, -1.52, 0], [-0.15, 0, -1.49]]}, {"site": "O3", "mean": -2.36, "tensor": [[-1.94, 0.51, -0.38], [0.52, -3.16, 0.68], [-0.26, 0.76, -1.98]]}]}, "ground_state": {"method": "r²SCAN+U", "program": "dft", "energy_above_hull_meV_per_atom": 6, "magnetic_order": "ferromagnetic", "kind_of_order_is_decided_in_this_method": false}, "notes_on_the_results": {"notes": ["Where the gap without exact exchange is narrow or closed, as it is here, HSE06's electronic permittivity can be far off.", "The structure's stability wasn't tested in HSE06. In r²SCAN+U a vibration at Γ is imaginary, at 34i cm⁻¹.", "The remaining notes are on the crystal's structure and ground state.", "The crystal lies 6 meV per atom above another structure of this formula, one from the Materials Project in space group P2_1/c.", "The lowest calculated mixture of competing phases rests on the fitted energy of V, with which that metal's compounds are usually off by 0.1 eV for each of its atoms, and seldom by over 0.3. Alloys and other metal-rich compounds of V are left out in r²SCAN+U, and one of them might lower the mixture.", "The magnetic order is undecided, since the lowest states are too close to rank with confidence.", "The gap depends on the order: in r²SCAN+U and on the same k-points, another state, with opposed spins and no net moment, has a gap that is 0.12 eV wider."]}, "run_times": {"this_property": ["HSE06 single point (28 atoms, 24 k-points, spin-polarised): 12 min on 16 vCPUs (AMD EPYC).", "HSE06 DFPT permittivity and Born charges with their ground state (28 atoms, 24 k-points, further k-points of its own for the field's response, spin-polarised): 12 min on 32 vCPUs (AMD EPYC).", "Together these used 9.6 vCPU-hours."]}}